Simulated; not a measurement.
{"formula": "CoSb2F8", "space_group": "C2/m", "property": "electric field gradients and quadrupole couplings", "method": {"name": "r²SCAN+U+rVV10 (U = 2.3 eV on Co)", "program": "dft", "known_error": "In our tests on 74 crystals, none a known magnet or with a U, 83 quadrupole couplings lay typically 10% from the measured ones, but small ones can be far off, and in four salts with nearly degenerate d orbitals Fe's Mössbauer splittings were mostly 1.6 to 3 times too large."}, "notes": ["The gradients are for atoms at rest. Vzz is the tensor's principal value of largest size. A coupling is the size of eQVzz/h, for the isotope's tabulated quadrupole moment Q (Stone, IAEA, INDC(NDS)-0833, 2021). A site's number counts its element's sites in the structure's order.", "Spin–orbit coupling is left out, which can move the gradients at and beside Sb. In our tests it moved some heavy elements' by next to nothing, and Bi's in Bi₂Se₃ by over half.", "The gradients are those of the magnetic state, whose order, uneven filling of the orbitals or slight distortion can give a site a gradient or an asymmetry that the structure's symmetry forbids. Where it makes a site's atoms differ, the largest is given. An NQR line leaves out the hyperfine field of that order, which would split it.", "The remaining notes are on the crystal's structure and ground state.", "In our tests on five chlorides and bromides, the gap in r²SCAN with a U was up to 1.5 eV too narrow. We have tested no fluoride, whose gap may be several eV too narrow.", "r²SCAN+U+rVV10 can choose the wrong magnetic order, or give one to a crystal that really has none."], "caution": "Some of these results are doubtful; see the notes after them.", "structure": {"cell": {"a": 14.966, "b": 5.107, "c": 4.907, "beta": 102.97}, "sites": [["Co", "2a", 0, 0, 0], ["Sb", "4i", 0.1806, 0, 0.7456], ["F", "4i", 0.0762, 0, 0.3829], ["F", "4i", 0.2449, 0, 0.169], ["F", "8j", 0.0957, 0.242, 0.8735]], "relaxed_in": "r²SCAN+U+rVV10 (U = 2.3 eV on Co)", "starting_structure": "a calculated one from the Alexandria database"}, "values": {"sites": {"Co": {"Vzz_1e21_V_per_m2": -9.43, "asymmetry": 0.68, "isotope": "59Co", "quadrupole_coupling_size_MHz": 95.7, "highest_NQR_line_MHz": 19.5}, "Sb": {"Vzz_1e21_V_per_m2": -36.1, "asymmetry": 0.42, "Vzz_axis": "at 39° to its shortest bond (to F)", "isotope": "121Sb", "quadrupole_coupling_size_MHz": 474, "highest_NQR_line_MHz": 138}, "F1": {"Vzz_1e21_V_per_m2": 12.4, "asymmetry": 0.37}, "F2": {"Vzz_1e21_V_per_m2": 7.25, "asymmetry": 0.95}, "F3": {"Vzz_1e21_V_per_m2": 12.0, "asymmetry": 0.44}}}, "ground_state": {"method": "r²SCAN+U+rVV10", "program": "dft", "energy_above_hull_meV_per_atom": 108, "magnetic_order": "ferromagnetic", "kind_of_order_is_decided_in_this_method": false}, "notes_on_the_results": {"notes": ["By Löwdin's projections, Sb's p orbital along the axis of Vzz holds 0.68 electrons, and the two across it 0.41 each on average. These counts move charge from anions to cations, so they compare only between sites with like neighbours, and to about 0.03 electron. In our tests such counts followed large changes of a gradient, but not always those of about 10%.", "Where the asymmetry is near 1, Vzz's sign and axis say little.", "The remaining notes are on the crystal's structure and ground state.", "The magnetic order is undecided, since the lowest states are too close to rank with confidence.", "The gap depends on the order: in r²SCAN+U+rVV10 and on the same k-points, another state, with opposed spins and no net moment, has a gap that is 0.15 eV wider.", "The electrons with a U may settle in several states, and this is the lowest that a search found in this cell."]}, "run_times": {"this_property": ["r²SCAN+U+rVV10 single point with electric field gradients (11 atoms, 288 k-points, spin-polarised): 27 s on 16 vCPUs (AMD EPYC).", "r²SCAN+U+rVV10 single point (11 atoms, 288 k-points, spin-polarised): 33 s on 16 vCPUs (AMD EPYC).", "Together these used 16 vCPU-minutes."]}}